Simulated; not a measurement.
{"formula": "Pb2Nb2O3(SeO3)4", "space_group": "C2/c", "property": "relaxed structure and ground state", "method": {"name": "PBE", "program": "dft", "in_general": "The crystal is relaxed with density functional theory in a plane-wave PAW code, using PBE, a GGA functional, with spin. DFT starts from a learned potential's guess (PET-MAD or PET-OMat) where that lies near the starting structure, and from the starting structure too where the guess goes far. A few collinear magnetic orders are tried wherever a moment survives, and the relaxation keeps the starting symmetry unless such an order lowers it. All this is at 0 K, for perfectly ordered crystals, without zero-point energy, spin–orbit coupling, a Hubbard U or long-range dispersion forces.", "caveats": ["Spin–orbit coupling, which is left out, may narrow this gap. In our tests on 186 insulators with lead, pooled over methods from PBE and r²SCAN to hybrids and G₀W₀, it took 0.3 eV off the gap in the median, and up to 1.4."]}, "values": {"volume_Å3_per_atom": 16.56, "density_g_per_cm3": 5.04, "formation_energy_eV_per_atom": -1.467, "band_gap_eV": 2.84, "least_direct_gap_eV": 2.88, "magnetic_order": "none"}, "structure": {"cell": {"a": 26.996, "b": 7.216, "c": 7.842, "beta": 94.26}, "sites": [["Pb", "8f", 0.2047, 0.1074, 0.315], ["Nb", "8f", 0.0706, 0.4923, 0.2371], ["Se", "8f", 0.0803, 0.0838, 0.5154], ["Se", "8f", 0.1881, 0.394, 0.9364], ["O", "4e", 0, 0.4969, 0.25], ["O", "8f", 0.0743, 0.2334, 0.6912], ["O", "8f", 0.0751, 0.2289, 0.3372], ["O", "8f", 0.0746, 0.4279, 0.0172], ["O", "8f", 0.1413, 0.0309, 0.5318], ["O", "8f", 0.148, 0.4952, 0.2844], ["O", "8f", 0.2173, 0.2373, 0.8154], ["O", "8f", 0.2331, 0.4346, 0.4495]], "relaxed_in": "PBE", "starting_structure": "a measured one from the Crystallography Open Database", "before_relaxation": {"space_group": "C2/c", "cell": {"a": 26.493, "b": 7.001, "c": 7.686, "beta": 94.5}, "sites": [["Pb", "8f", 0.2024, 0.1119, 0.3125], ["Nb", "8f", 0.071, 0.4913, 0.2371], ["Se", "8f", 0.0787, 0.0733, 0.5139], ["Se", "8f", 0.1888, 0.391, 0.938], ["O", "4e", 0, 0.4969, 0.25], ["O", "8f", 0.074, 0.2281, 0.6875], ["O", "8f", 0.0751, 0.2215, 0.3364], ["O", "8f", 0.0747, 0.4265, 0.0152], ["O", "8f", 0.1396, 0.0171, 0.532], ["O", "8f", 0.1481, 0.4935, 0.2856], ["O", "8f", 0.2171, 0.2339, 0.8131], ["O", "8f", 0.2345, 0.4374, 0.4517]]}}, "measured": ["Measured at an unlisted temperature: a = 26.493 Å, b = 7.001 Å, c = 7.686 Å and β = 94.50° (Li et al., Inorganic Chemistry, 2010; COD 4315915). The relaxed volume is 7.2% larger. In the measured cell, the relaxed fractional coordinates put every atom within 0.11 Å of its measured place."], "notes_on_the_results": {"notes": ["Relaxed Pb₂Nb₂O₃(SeO₃)₄: space group C2/c, 46 atoms in the primitive cell, 16.56 Å³ per atom, 5.04 g/cm³", "Neighbours: Pb has 6 O at 2.42 to 2.88 Å [1 more O at 3.03 Å]. Nb has 6 O at 1.80 to 2.27 Å [NbO₆ octahedron, uneven bonds, angles 81 to 101°]. Se1 and Se2 have 3 O at 1.69 to 1.77 Å [SeO₃ trigonal pyramid]. O1 has 2 Nb at 1.92 Å (178° apart). O2, O3 and O6 have 1 Se at 1.74 to 1.77 Å and 1 Nb at 2.02 to 2.10 Å (Se–O–Nb 133 to 149°). O4 has 2 Nb at 1.80 and 2.27 Å (150° apart). O5 has 1 Se at 1.69 Å and 2 Pb at 2.56 and 2.88 Å. O7 and O8 have 1 Se at 1.71 to 1.73 Å and 2 Pb at 2.42 to 2.67 Å. The shortest Nb–Nb distance is 3.83 Å.", "Formation energy: −1.467 eV per atom, from fcc Pb (space group Fm-3m), bcc Nb (space group Im-3m), trigonal Se (space group P3_121) and O₂ molecules.", "Magnetism: no moments survive from a start with parallel spins.", "Band gap (PBE): 2.84 eV, indirect, from a point near k = (0.75, 0.42, −0.1) to Γ. The least direct gap is 2.88 eV, at a point near k = (0.17, 0.33, −0.06). Spin–orbit coupling, which is left out, may narrow this gap. In our tests on 186 insulators with lead, pooled over methods from PBE and r²SCAN to hybrids and G₀W₀, it took 0.3 eV off the gap in the median, and up to 1.4. Here k is in the reciprocal axes of the conventional cell."]}, "run_times": {"this_calculation": ["The learned potential PET-MAD, first guess at the structure, which DFT may not use (46 atoms): 17 s on 4 vCPUs (AMD EPYC).", "PBE single point, 2 runs (46 atoms): 15 s (15 k-points, spin-polarised) and 26 s (60 k-points) on 16 vCPUs (Intel Xeon).", "PBE relaxation (46 atoms, 15 k-points, 11 steps): 28 s on 16 vCPUs (Intel Xeon).", "PBE single point with band energies, 3 runs (46 atoms, 15 k-points): from 11 s (bands at 15 k-points) to 51 s (bands at 39 k-points) on 16 vCPUs, summing to 76 s.", "Together these used 40 vCPU-minutes."]}}